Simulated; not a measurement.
{"material": "amorphous As₁₅Te₃₃S₂₆Se₂₆", "nominal_atomic_percent": {"As": 15.0, "S": 26.0, "Se": 26.0, "Te": 33.0}, "how_its_cells_were_made": "A learned potential (a NEP) cooled 6 melts of about 100 atoms (starting temperature 1200 K) at 0.7 K/ps, under 0.3 GPa, and another, PET-MAD, annealed them. VASP, in r²SCAN+rVV10 without spin, then relaxed each glass's atoms and volume at 0 K. The melts were cooled under a load, which was chosen to bring six trial glasses near their measured densities. So fast a quench leaves more disorder than a real glass has, and the composition may really crystallise or unmix.", "cell": "Number 1 of 6. One cell's values scatter about the glass's.", "atoms_in_the_cell": {"As": 14, "S": 25, "Se": 25, "Te": 32}, "structure": {"method": "A learned potential's quench, last relaxed in r²SCAN+rVV10 by our DFT code.", "cubic_cell_side_angstrom": 14.279, "positions_angstrom": {"As": [[5.05, 11.41, 6.32], [0.38, 11.26, 8.07], [11.3, 13.64, 3.77], [0.08, 0.28, 12.9], [7.1, 6.77, 7.6], [12.64, 4.87, 7.84], [12.18, 4.26, 2.5], [10.88, 13.12, 0.3], [7.6, 4.38, 1.14], [0.19, 10.47, 3.08], [11.57, 6.72, 10.15], [7.62, 11.01, 10.71], [8.39, 11.07, 5.02], [1.25, 3.27, 0.28]], "S": [[4.46, 2.4, 7.42], [2.03, 6.8, 5.78], [13.68, 3.94, 9.71], [5.6, 13.5, 9.45], [8.02, 5.85, 13.73], [13.96, 1.95, 9.33], [10.52, 5.31, 8.69], [13.24, 6.98, 8.58], [3.93, 9.43, 12.18], [12.38, 1.24, 12.28], [5.31, 8.25, 5.19], [12.66, 9.72, 1.88], [6.84, 4.67, 8.44], [11.99, 5.17, 4.62], [0.13, 4.57, 13.08], [0.05, 1.36, 0.58], [11.83, 8.47, 3.28], [3.58, 10.86, 8.93], [6.2, 11.25, 4.38], [8.74, 12.27, 9.11], [4.88, 13.63, 5.87], [9.08, 14.06, 9.98], [8.26, 9.83, 6.91], [5.35, 6.43, 6.19], [11.53, 0.41, 1.78]], "Se": [[8.51, 5.61, 3.09], [6.0, 12.65, 11.49], [12.18, 0.86, 10.12], [10.03, 8.54, 9.92], [12.81, 11.24, 11.53], [12.41, 11.91, 7.69], [6.74, 11.17, 14.15], [6.03, 7.99, 9.48], [9.39, 11.2, 12.35], [0.06, 12.8, 2.46], [7.52, 5.12, 10.53], [0.97, 13.01, 9.59], [1.97, 9.66, 1.7], [0.36, 7.41, 4.43], [4.69, 11.46, 1.0], [5.45, 0.36, 2.42], [3.41, 12.95, 13.98], [9.29, 2.74, 0.66], [2.92, 10.62, 5.35], [9.09, 0.25, 4.03], [11.82, 6.18, 1.1], [10.25, 11.31, 1.72], [0.28, 9.74, 11.43], [1.39, 12.27, 6.0], [0.42, 4.11, 2.48]], "Te": [[8.23, 8.08, 2.51], [3.72, 8.53, 8.56], [4.34, 1.15, 14.16], [2.7, 1.61, 11.76], [2.65, 13.83, 2.87], [2.54, 3.61, 8.25], [12.05, 10.21, 5.66], [13.52, 12.12, 13.97], [1.17, 4.52, 6.06], [3.08, 0.34, 7.1], [9.49, 8.66, 12.5], [8.06, 1.88, 12.83], [7.02, 1.19, 9.54], [12.05, 4.4, 13.56], [9.37, 3.3, 10.85], [4.4, 4.5, 0.26], [12.81, 1.13, 5.15], [8.05, 12.73, 1.55], [10.95, 2.07, 6.91], [2.73, 5.83, 10.76], [2.6, 7.59, 12.9], [2.15, 1.52, 4.56], [8.74, 13.36, 6.29], [6.1, 2.54, 3.55], [4.46, 3.74, 11.29], [5.78, 6.84, 13.69], [1.3, 7.12, 2.07], [9.94, 4.04, 5.2], [2.45, 11.3, 11.15], [4.05, 4.28, 3.03], [5.52, 7.92, 2.74], [10.27, 8.42, 6.7]]}}, "density": {"method": "The volume that VASP's r²SCAN+rVV10 gave after the learned potential's quench.", "known_error": "It was about 4% under the measured density in 32 chalcogenide glasses and films.", "g_per_cm3": 4.51}, "thermal_conductivity": {"method": "Calculated by the harmonic theory of Allen and Feldman, in r²SCAN+rVV10 without spin, by our plane-wave PAW DFT code. That relaxed the cell's atoms again at its volume, to 0.003 eV/Å, and found its force constants by perturbation theory, at 300 eV and Γ. They were interpolated to 4×4×4 wavevectors, with the long-ranged forces of the Born charges. A mode's diffusivity sums its couplings to the others by the heat flux, and we gave that sum's delta function a Gaussian's standard deviation of 0.39 meV, which is four spacings of the lower half of the modes. The modes have Bose–Einstein statistics, and the structure is frozen at every temperature. Anharmonicity, the long free paths of sound waves, any electrons' heat and a film's interfaces are left out.", "known_error": "It usually reads low, and it failed its check on changes. For about 35 chalcogenide glasses and films at room temperature, it gave a median of about 0.75 of the measured value, and 0.6 to 1.15 for eight in ten. Most bulk selenides read about 0.7, as did Ge₂Sb₂Te₅, the best-measured film, while one laboratory's films and two Te-rich glasses mostly read high. It followed the changes among bulk Ge–Ga–Se glasses, but among like tellurides it did worse than assuming none. Other temperatures are unchecked, and many such glasses soften or crystallise below 600 K.", "cautions": ["Some of these results are doubtful; see the notes after them."], "at_300_k_w_per_m_k": 0.142, "along_x_y_and_z_at_300_k_w_per_m_k": [0.128, 0.151, 0.149], "by_temperature_w_per_m_k": {"100 K": 0.132, "150 K": 0.138, "200 K": 0.141, "250 K": 0.142, "300 K": 0.142, "400 K": 0.143, "500 K": 0.143, "600 K": 0.144}, "notes_on_the_results": {"cautions": ["In this cell, some interpolated modes away from Γ are imaginary, and are left out."]}}, "dielectric_response": {"method": "Perturbation theory in r²SCAN+rVV10 by our DFT code, on one shifted k-point, with the ions' part from the harmonic modes at Γ. One soft mode can dominate that part in a cell.", "known_error": "These weren't checked against measurements, and defect levels in a quenched cell's gap can inflate them. In 99 chalcogenide cells the electronic constant was a median 6% above that of a method in VASP, and the static one 9%. In this cell, the program warned that the k-points may be too few for this response.", "electronic_dielectric_constant": 10.4, "static_dielectric_constant": 18.9, "mean_born_charges_e": {"As": 2.09, "S": -1.21, "Se": -0.77, "Te": 0.63}}, "run_times": ["r²SCAN+rVV10 relaxation, perturbation theory with a field and Allen–Feldman sums in our DFT code (96 atoms): 1,067 s on 16 vCPUs (AMD EPYC)."]}